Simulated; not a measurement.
{"formula": "CaLa5Sb6", "space_group": "C2/m", "property": "orbital make-up of the electronic states", "method": {"name": "r²SCAN+rVV10, with Löwdin's projections of the states", "program": "our DFT code", "known_error": "In our tests on 61 crystals, our DFT code and VASP agreed within 0.05 eV on a centre and 1 point on a share nine times in ten, but another choice of orbitals often changes a share by 10 to 60% of itself, and typically moves a centre by 0.1 eV, or by 0.3 for an early metal's d and 0.7 for a metal's p."}, "notes": ["Our DFT code projects the states on free atoms' orbitals, made orthogonal by Löwdin's method, and our own script averages over energy, so counts and shares are approximate.", "A shell's centre is the mean energy of the middle 80% of its filled states, over all its element's atoms, and its marks are the means around their 10% and 90% points. Its count includes its share of the bonds, so a formally empty shell has one too.", "Energies are from the Fermi level, and states are counted down to −12 eV, or −17 for La 5d, Sb 5s and Sb 5p. A shell may have gaps between its marks, so its centre is a mean and needn't be a level. Weight in a distant band can pull a mark far out, and the centre too.", "Densities of states are of both spins, and are converged to about 5%, except beside narrow peaks and in dips. Those at the Fermi level are averaged over about 0.1 eV, so beside a steep edge they take in its tail.", "The rest of the states lies in shells that aren't named, such as most elements' outer s, or in no orbital, as between the atoms. Most metals' empty p shells aren't projected on, so their neighbours' counts and shares take in part of that weight.", "The empty d shell of Ca is projected on for the shares, and not for the counts.", "The d shells of Ca and La are wide enough to take in part of the neighbours' states, so their weight in the filled states and at the Fermi level can be too high.", "The f shell of La is empty in the free atom, so its count is mixed in from other states, and its weight in the filled states and at the Fermi level depends much on the projection.", "These states are calculated without spin–orbit coupling, which would split Sb 5p."], "structure": {"cell": {"a": 7.978, "b": 13.806, "c": 7.98, "beta": 109.52}, "sites": [["Ca", "2a", 0, 0, 0], ["La", "2d", 0, 0.5, 0.5], ["La", "4g", 0, 0.3332, 0], ["La", "4h", 0, 0.1665, 0.5], ["Sb", "4i", 0.2504, 0, 0.7498], ["Sb", "8j", 0.25, 0.3331, 0.7507]], "relaxed_in": "r²SCAN+rVV10", "starting_structure": "a calculated one from the Alexandria database"}, "values": {"filled_shells": {"La 5d": {"electrons_per_atom": 2.0, "centre_eV": null, "lower_mark_eV": null, "upper_mark_eV": -0.5}, "La 4f": {"electrons_per_atom": 0.1, "centre_eV": -0.71, "lower_mark_eV": -3.4, "upper_mark_eV": -0.1}, "Sb 5s": {"electrons_per_atom": 1.6, "centre_eV": -8.02, "lower_mark_eV": -8.4, "upper_mark_eV": -7.6}, "Sb 5p": {"electrons_per_atom": 4.0, "centre_eV": -1.19, "lower_mark_eV": -2.3, "upper_mark_eV": -0.3}}, "states_at_the_fermi_level_per_eV_per_atom": 0.41, "mean_states_per_eV_per_atom_in_ranges_from_the_fermi_level": {"−1.5 to 0 eV": 1.37, "−0.3 to 0 eV": 0.88, "0 to 0.3 eV": 0.22, "0 to 1.5 eV": 0.16}, "shares_at_the_fermi_level_percent": {"Sb 5p": 70, "La 5d": 16, "La 4f": 9, "Ca 3d": 3, "the rest": 2}, "states_at_the_fermi_level_per_eV_per_atom_of_its_element": {"Ca 3d": 0.16, "La 5d": 0.16, "La 4f": 0.085, "Sb 5s": 0.002, "Sb 5p": 0.58}}, "ground_state": {"method": "r²SCAN+rVV10", "program": "our DFT code", "energy_above_hull_meV_per_atom": 41, "magnetic_order": "none"}, "notes_on_the_results": {"notes": ["Part of La 5d lies far down, among the s bands, which pull its lower mark down to −6.9 eV, and can pull its centre too, which comes out at −1.67 eV, so neither is given as a value.", "Within 1.5 eV of the Fermi level the density of states, per eV and atom and averaged over about 0.1 eV, is highest (2.40) at −1.20 eV. It stays above half of that from −1.38 to −0.58 eV. Within 1.5 eV of the Fermi level it is lowest (0.026) at +0.60 eV."]}, "run_times": {"this_property": ["Our DFT code, r²SCAN+rVV10 single point with density of states, 2 runs (12 atoms, 180 k-points, 900-point k-mesh for the density of states): 79 to 99 s each on 16 vCPUs.", "Of these, the runs added for the analysis of the shells (methods run: r²SCAN+rVV10) used 26 vCPU-minutes.", "Of these, the runs added for the analysis of the Fermi level (methods run: r²SCAN+rVV10) used 21 vCPU-minutes.", "A calculation may also rest on runs that weren't added for it."]}}